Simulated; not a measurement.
{"formula": "Ta2Rh3Zn", "space_group": "P-3m1", "property": "optical response and colour of a metal", "method": {"name": "r²SCAN", "program": "dft", "known_error": "In our tests on 21 metals, its reflectance near 633 nm missed the measured one by 4 percentage points in the median, but by 19 to 28 in copper, TiN and AuAl₂, and in an earlier test by 38 in VN."}, "notes": ["The spectrum is that of independent particles, without local fields or spin–orbit coupling. The free electrons' damping isn't calculated, but taken as 0.1 eV. The transitions between bands are smeared by 0.1 eV, and their lifetimes, which would smooth peaks and dips, are left out.", "A reflectance is a flat surface's at normal incidence, and the colour is that of its mirror reflection in daylight. They and ε are means over polarisations. The film is free-standing and has that mean ε, and the sunlight is AM1.5G. The sphere is far smaller than the wavelength, and a value for a range is a mean over photon energy. The dip is the lowest clear local minimum from 390 to 750 nm, and its place is only rough.", "The lowest plasmon is taken as the first energy at which ε₁ rises through zero with an ε₂ under 2, or under 5 if that zero is sharp. The strongest peak of energy loss can lie far higher. Over 8 eV ε₁ often grazes zero, so the plasmon can be many eV wide, and another zero could have counted. Its energy hasn't been tested against measurement."], "values": {"unscreened_plasma_energy_of_free_electrons_eV": 2.65, "polarisation_of_plasmon_and_onset": "none, as they are those of the mean ε", "lowest_plasmon_eV": 15.88, "interband_onset_eV": null, "reflectance_percent": {"450 nm": 51, "550 nm": 47, "633 nm": 50, "650 nm": 51}, "permittivity_at_633_nm": {"ε1": 3.7, "ε2": 19}, "dip_in_reflectance": {"wavelength_nm": 540, "reflectance_percent": 47}, "interband_ε2": {"0.5 eV": 98, "0.75 eV": 71, "1 eV": 52, "1.25 eV": 29, "1.5 eV": 26, "2 eV": 19, "3 eV": 18, "5 eV": 13}, "colour_CIELAB": {"L*": 75, "a*": 3, "b*": -2, "C*": 4}, "sunlight_absorbed_by_an_opaque_piece_percent": 42, "daylight_through_a_10_nm_film_percent": 24, "width_of_hyperbolic_range_eV": 0.0, "absorption_of_a_small_sphere_in_water_um2_per_um3": {"400 to 700 nm": 11, "700 to 1350 nm": 5.0}, "mean_interband_ε2_from_800_to_2500_nm": 52}, "structure": {"cell": {"a": 4.37, "c": 10.895}, "sites": [["Ta", "1a", 0, 0, 0], ["Ta", "1b", 0, 0, 0.5], ["Ta", "2d", "1/3", "2/3", 0.1628], ["Rh", "2c", 0, 0, 0.2587], ["Rh", "2d", "1/3", "2/3", 0.417], ["Rh", "2d", "1/3", "2/3", 0.8902], ["Zn", "2d", "1/3", "2/3", 0.6565]], "relaxed_in": "r²SCAN", "starting_structure": "a calculated one from the Alexandria database"}, "ground_state": {"method": "r²SCAN", "program": "dft", "energy_above_hull_meV_per_atom": 102, "magnetic_order": "none"}, "notes_on_the_results": {"notes": ["The free electrons' plasma energy is 2.65 eV (2.7 across c and 2.6 along c). The mean ε₁ first rises through zero at 0.43 eV, but with an ε₂ of 111 that is too damped to count as a plasmon. The lowest zero that is sharp, or has little loss, is the plasmon at 15.88 eV.", "The mean ε₂ of the transitions between bands is already over 1 at 0.3 eV, the lowest energy that is looked at, so no onset is given. A clear window, in which it stays under 1 just above the plasmon, is looked for only where the plasmon lies under 5 eV.", "At 633 nm, depending on the polarisation, it reflects 52% across c and 47% along c, a contrast of 4 points by the unrounded values.", "The absorption of a small sphere of it in water has no strong, clear peak between 0.5 and 5 eV, but rises to 41 μm² per μm³ by 5 eV. The sphere's plasmon needs ε₁ near −3.5 and a small ε₂.", "From 3.64 eV to 4.21 eV, ε₁ is negative for one polarisation and positive for another, and that is the widest of several such stretches. But to count as hyperbolic it has to be larger in size than ε₂ in both, and no such range is 0.05 eV wide. Within that stretch it comes nearest at 4.00 eV, where ε is 1.4 + 17i across c and −3.6 + 17i along c."]}, "run_times": {"this_property": ["r²SCAN single point with independent-particle optics (12 atoms, 400 k-points, 196 bands, k·p interpolation between the k-points): 3.0 min on 4 vCPUs (Intel Xeon)."]}}